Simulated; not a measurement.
{"series": "A molecule breaks one of a surface atom's bonds (the etchant: HF; the proton's relay: H₂O; the atom's end groups: H; the atom's bonds to the solid: 3; the kind of bond: an end group's)", "what_changes": "the surface and its site", "about": "These values are gathered from the members' own records, and the series may have further members that aren't given here. A pair of members is compared in the methods that have both. The methods disagree on it if two put it in opposite orders, each by more than any stated margin, and it's otherwise too close to tell if one is within that margin. Signs are counted likewise. A percentage is null where the mean size is within the margin. Agreement between methods doesn't show that they're right.", "quantities": [{"quantity": "the barrier from the lowest earlier minimum on the surface to the saddle, in eV", "methods_and_checks": ["Plane-wave PAW DFT on slabs in the DFT code, with no zero-point terms. A learned potential proposed the structures, r²SCAN+rVV10 converged them, and any other method is a single point on those. Where 17 saddles from the same search were set against experiments, mostly for small molecules on silicon and metals, r²SCAN+rVV10's energy from the gas was off by 0.38 eV on average (70% of their mean size), and too low in 16. Against seven measured activation energies of eliminations from silanes, halodisilanes and germanes in the gas, r²SCAN+rVV10 with zero-point terms was off by 0.18 eV on average (8%), and missed our mark on the changes between like reactions (0.28 eV off, or about 100% of their mean size). On those molecules ωB97M-V (7%) and CCSD(T) (5%) met our marks. The highest step of one atom's removal didn't predict the measured activation energies of eight whole etches of Si and SiO₂, and missed our mark. Three of those, all by halogens or their atoms, had a stage for which no path to a stable product was found, and the other five were off by 0.8 eV on average (about 80%). RPBE has no dispersion term, so can put a state that dispersion binds, as it does a large adsorbed molecule, far too high. The methods' agreement is therefore also counted without it. A value “on a cluster” is a hybrid's on the slab, corrected to the named method on a cluster that is cut from it, and so isn't independent of that hybrid's."], "members": [{"member": "Si(100)-(2×1), with one H on each dimer atom; site 1; (*Si)₂(*SiH)SiH; bond to H", "note": "Its own record lists a doubt.", "r²SCAN+rVV10": 1.09, "CCSD(T) on a cluster": 1.48, "HSE06-D3(BJ)": 1.21, "rev-vdW-DF2": 1.03, "RPBE": 1.04, "ωB97M-V": 1.37}, {"member": "Si(111), with one H on each top Si atom; site 1; (*Si)₃SiH; bond to H", "r²SCAN+rVV10": 1.12, "CCSD(T) on a cluster": 1.52, "HSE06-D3(BJ)": 1.3, "rev-vdW-DF2": 1.1, "RPBE": 1.43, "ωB97M-V": 1.37}, {"member": "Si₀.₅Ge₀.₅(100)-(2×1), with one H on each dimer atom; site 1; (*Ge)₂(*SiH)GeH; bond to H", "note": "Its own record lists a doubt.", "r²SCAN+rVV10": 1.47, "CCSD(T) on a cluster": 1.98, "HSE06-D3(BJ)": 1.62, "rev-vdW-DF2": 1.29, "RPBE": 1.24, "ωB97M-V": 1.84}, {"member": "Si₀.₅Ge₀.₅(100)-(2×1), with one H on each dimer atom; site 2; (*Ge)(*GeH)(*Si)SiH; bond to H", "note": "Its own record lists a doubt.", "r²SCAN+rVV10": 1.01, "CCSD(T) on a cluster": 1.39, "HSE06-D3(BJ)": 1.13, "rev-vdW-DF2": 0.93, "RPBE": 0.94, "ωB97M-V": 1.3}, {"member": "β-Si₃N₄(0001) with 6.0 Si–H and 6.0 NH per nm²; site 1; (*N)₂(*NH)SiH; bond to H", "note": "Its own record lists a doubt. A proton is held on the way by the surface's own N, so the surface helps this path as a base or a relay would. ", "r²SCAN+rVV10": 1.41, "CCSD(T) on a cluster": 1.68, "HSE06-D3(BJ)": 1.55, "rev-vdW-DF2": 1.41, "RPBE": 1.54, "ωB97M-V": 1.63}], "agreement": {"margin": 0.03, "all methods but CCSD(T) on a cluster and RPBE": {"on_each_member's_sign": {"agree": 5, "disagree": 0}, "on_each_pair's_order": {"agree": 8, "disagree": 1, "too_close_to_tell": 1}}, "all methods": {"on_each_member's_sign": {"agree": 5, "disagree": 0}, "on_each_pair's_order": {"agree": 7, "disagree": 2, "too_close_to_tell": 1}}, "HSE06-D3(BJ) against r²SCAN+rVV10": {"on_each_member's_sign": {"agree": 5, "disagree": 0}, "on_each_pair's_order": {"agree": 9, "disagree": 0, "too_close_to_tell": 1}, "mean_difference": 0.142, "mean_absolute_difference_as_percent_of_the_mean_size": 11.6, "mean_absolute_difference_in_changes_between_members_as_percent_of_their_mean_size": 12.1}, "rev-vdW-DF2 against r²SCAN+rVV10": {"on_each_member's_sign": {"agree": 5, "disagree": 0}, "on_each_pair's_order": {"agree": 8, "disagree": 1, "too_close_to_tell": 1}, "mean_difference": -0.068, "mean_absolute_difference_as_percent_of_the_mean_size": 5.6, "mean_absolute_difference_in_changes_between_members_as_percent_of_their_mean_size": 33.9}, "ωB97M-V against r²SCAN+rVV10": {"on_each_member's_sign": {"agree": 5, "disagree": 0}, "on_each_pair's_order": {"agree": 9, "disagree": 0, "too_close_to_tell": 1}, "mean_difference": 0.282, "mean_absolute_difference_as_percent_of_the_mean_size": 23.1, "mean_absolute_difference_in_changes_between_members_as_percent_of_their_mean_size": 27.4}, "CCSD(T) on a cluster against r²SCAN+rVV10": {"on_each_member's_sign": {"agree": 5, "disagree": 0}, "on_each_pair's_order": {"agree": 9, "disagree": 0, "too_close_to_tell": 1}, "mean_difference": 0.39, "mean_absolute_difference_as_percent_of_the_mean_size": 32.0, "mean_absolute_difference_in_changes_between_members_as_percent_of_their_mean_size": 40.3}, "RPBE against r²SCAN+rVV10": {"on_each_member's_sign": {"agree": 5, "disagree": 0}, "on_each_pair's_order": {"agree": 7, "disagree": 2, "too_close_to_tell": 1}, "mean_difference": 0.018, "mean_absolute_difference_as_percent_of_the_mean_size": 13.0, "mean_absolute_difference_in_changes_between_members_as_percent_of_their_mean_size": 103.2}}}, {"quantity": "the largest rise on the whole way from the reactants to the products, any desorption included, in eV", "methods_and_checks": ["Plane-wave PAW DFT on slabs in the DFT code, with no zero-point terms. A learned potential proposed the structures, r²SCAN+rVV10 converged them, and any other method is a single point on those. Where 17 saddles from the same search were set against experiments, mostly for small molecules on silicon and metals, r²SCAN+rVV10's energy from the gas was off by 0.38 eV on average (70% of their mean size), and too low in 16. Against seven measured activation energies of eliminations from silanes, halodisilanes and germanes in the gas, r²SCAN+rVV10 with zero-point terms was off by 0.18 eV on average (8%), and missed our mark on the changes between like reactions (0.28 eV off, or about 100% of their mean size). On those molecules ωB97M-V (7%) and CCSD(T) (5%) met our marks. The highest step of one atom's removal didn't predict the measured activation energies of eight whole etches of Si and SiO₂, and missed our mark. Three of those, all by halogens or their atoms, had a stage for which no path to a stable product was found, and the other five were off by 0.8 eV on average (about 80%). RPBE has no dispersion term, so can put a state that dispersion binds, as it does a large adsorbed molecule, far too high. The methods' agreement is therefore also counted without it. A value “on a cluster” is a hybrid's on the slab, corrected to the named method on a cluster that is cut from it, and so isn't independent of that hybrid's."], "members": [{"member": "Si(100)-(2×1), with one H on each dimer atom; site 1; (*Si)₂(*SiH)SiH; bond to H", "note": "Its own record lists a doubt.", "r²SCAN+rVV10": 1.09, "CCSD(T) on a cluster": 1.48, "HSE06-D3(BJ)": 1.21, "rev-vdW-DF2": 1.03, "RPBE": 1.1, "ωB97M-V": 1.37}, {"member": "Si(111), with one H on each top Si atom; site 1; (*Si)₃SiH; bond to H", "r²SCAN+rVV10": 1.12, "CCSD(T) on a cluster": 1.52, "HSE06-D3(BJ)": 1.3, "rev-vdW-DF2": 1.1, "RPBE": 1.43, "ωB97M-V": 1.37}, {"member": "Si₀.₅Ge₀.₅(100)-(2×1), with one H on each dimer atom; site 1; (*Ge)₂(*SiH)GeH; bond to H", "note": "Its own record lists a doubt.", "r²SCAN+rVV10": 1.47, "CCSD(T) on a cluster": 1.98, "HSE06-D3(BJ)": 1.62, "rev-vdW-DF2": 1.29, "RPBE": 1.28, "ωB97M-V": 1.84}, {"member": "Si₀.₅Ge₀.₅(100)-(2×1), with one H on each dimer atom; site 2; (*Ge)(*GeH)(*Si)SiH; bond to H", "note": "Its own record lists a doubt.", "r²SCAN+rVV10": 1.01, "CCSD(T) on a cluster": 1.39, "HSE06-D3(BJ)": 1.13, "rev-vdW-DF2": 0.93, "RPBE": 1.0, "ωB97M-V": 1.3}, {"member": "β-Si₃N₄(0001) with 6.0 Si–H and 6.0 NH per nm²; site 1; (*N)₂(*NH)SiH; bond to H", "note": "Its own record lists a doubt. A proton is held on the way by the surface's own N, so the surface helps this path as a base or a relay would. ", "r²SCAN+rVV10": 1.41, "CCSD(T) on a cluster": 1.68, "HSE06-D3(BJ)": 1.55, "rev-vdW-DF2": 1.41, "RPBE": 1.54, "ωB97M-V": 1.63}], "agreement": {"margin": 0.03, "all methods but CCSD(T) on a cluster and RPBE": {"on_each_member's_sign": {"agree": 5, "disagree": 0}, "on_each_pair's_order": {"agree": 8, "disagree": 1, "too_close_to_tell": 1}}, "all methods": {"on_each_member's_sign": {"agree": 5, "disagree": 0}, "on_each_pair's_order": {"agree": 7, "disagree": 2, "too_close_to_tell": 1}}, "HSE06-D3(BJ) against r²SCAN+rVV10": {"on_each_member's_sign": {"agree": 5, "disagree": 0}, "on_each_pair's_order": {"agree": 9, "disagree": 0, "too_close_to_tell": 1}, "mean_difference": 0.142, "mean_absolute_difference_as_percent_of_the_mean_size": 11.6, "mean_absolute_difference_in_changes_between_members_as_percent_of_their_mean_size": 12.1}, "rev-vdW-DF2 against r²SCAN+rVV10": {"on_each_member's_sign": {"agree": 5, "disagree": 0}, "on_each_pair's_order": {"agree": 8, "disagree": 1, "too_close_to_tell": 1}, "mean_difference": -0.068, "mean_absolute_difference_as_percent_of_the_mean_size": 5.6, "mean_absolute_difference_in_changes_between_members_as_percent_of_their_mean_size": 33.9}, "ωB97M-V against r²SCAN+rVV10": {"on_each_member's_sign": {"agree": 5, "disagree": 0}, "on_each_pair's_order": {"agree": 9, "disagree": 0, "too_close_to_tell": 1}, "mean_difference": 0.282, "mean_absolute_difference_as_percent_of_the_mean_size": 23.1, "mean_absolute_difference_in_changes_between_members_as_percent_of_their_mean_size": 27.4}, "CCSD(T) on a cluster against r²SCAN+rVV10": {"on_each_member's_sign": {"agree": 5, "disagree": 0}, "on_each_pair's_order": {"agree": 9, "disagree": 0, "too_close_to_tell": 1}, "mean_difference": 0.39, "mean_absolute_difference_as_percent_of_the_mean_size": 32.0, "mean_absolute_difference_in_changes_between_members_as_percent_of_their_mean_size": 40.3}, "RPBE against r²SCAN+rVV10": {"on_each_member's_sign": {"agree": 5, "disagree": 0}, "on_each_pair's_order": {"agree": 7, "disagree": 2, "too_close_to_tell": 1}, "mean_difference": 0.05, "mean_absolute_difference_as_percent_of_the_mean_size": 10.7, "mean_absolute_difference_in_changes_between_members_as_percent_of_their_mean_size": 91.9}}}, {"quantity": "the saddle's energy from the gas, in eV", "methods_and_checks": ["Plane-wave PAW DFT on slabs in the DFT code, with no zero-point terms. A learned potential proposed the structures, r²SCAN+rVV10 converged them, and any other method is a single point on those. Where 17 saddles from the same search were set against experiments, mostly for small molecules on silicon and metals, r²SCAN+rVV10's energy from the gas was off by 0.38 eV on average (70% of their mean size), and too low in 16. Against seven measured activation energies of eliminations from silanes, halodisilanes and germanes in the gas, r²SCAN+rVV10 with zero-point terms was off by 0.18 eV on average (8%), and missed our mark on the changes between like reactions (0.28 eV off, or about 100% of their mean size). On those molecules ωB97M-V (7%) and CCSD(T) (5%) met our marks. The highest step of one atom's removal didn't predict the measured activation energies of eight whole etches of Si and SiO₂, and missed our mark. Three of those, all by halogens or their atoms, had a stage for which no path to a stable product was found, and the other five were off by 0.8 eV on average (about 80%). RPBE has no dispersion term, so can put a state that dispersion binds, as it does a large adsorbed molecule, far too high. The methods' agreement is therefore also counted without it. A value “on a cluster” is a hybrid's on the slab, corrected to the named method on a cluster that is cut from it, and so isn't independent of that hybrid's."], "members": [{"member": "Si(100)-(2×1), with one H on each dimer atom; site 1; (*Si)₂(*SiH)SiH; bond to H", "note": "Its own record lists a doubt.", "r²SCAN+rVV10": 0.32, "CCSD(T) on a cluster": 0.83, "HSE06-D3(BJ)": 0.55, "rev-vdW-DF2": 0.37, "RPBE": 1.1, "ωB97M-V": 0.65}, {"member": "Si(111), with one H on each top Si atom; site 1; (*Si)₃SiH; bond to H", "r²SCAN+rVV10": 0.43, "CCSD(T) on a cluster": 0.93, "HSE06-D3(BJ)": 0.67, "rev-vdW-DF2": 0.48, "RPBE": 1.23, "ωB97M-V": 0.75}, {"member": "Si₀.₅Ge₀.₅(100)-(2×1), with one H on each dimer atom; site 1; (*Ge)₂(*SiH)GeH; bond to H", "note": "Its own record lists a doubt.", "r²SCAN+rVV10": 0.66, "CCSD(T) on a cluster": 1.31, "HSE06-D3(BJ)": 0.94, "rev-vdW-DF2": 0.62, "RPBE": 1.28, "ωB97M-V": 1.1}, {"member": "Si₀.₅Ge₀.₅(100)-(2×1), with one H on each dimer atom; site 2; (*Ge)(*GeH)(*Si)SiH; bond to H", "note": "Its own record lists a doubt.", "r²SCAN+rVV10": 0.2, "CCSD(T) on a cluster": 0.73, "HSE06-D3(BJ)": 0.45, "rev-vdW-DF2": 0.26, "RPBE": 1.0, "ωB97M-V": 0.57}, {"member": "β-Si₃N₄(0001) with 6.0 Si–H and 6.0 NH per nm²; site 1; (*N)₂(*NH)SiH; bond to H", "note": "Its own record lists a doubt. A proton is held on the way by the surface's own N, so the surface helps this path as a base or a relay would. ", "r²SCAN+rVV10": 0.38, "CCSD(T) on a cluster": 0.8, "HSE06-D3(BJ)": 0.61, "rev-vdW-DF2": 0.51, "RPBE": 1.22, "ωB97M-V": 0.71}], "agreement": {"margin": 0.03, "all methods but CCSD(T) on a cluster and RPBE": {"on_each_member's_sign": {"agree": 5, "disagree": 0}, "on_each_pair's_order": {"agree": 9, "disagree": 0, "too_close_to_tell": 1}}, "all methods": {"on_each_member's_sign": {"agree": 5, "disagree": 0}, "on_each_pair's_order": {"agree": 8, "disagree": 0, "too_close_to_tell": 2}}, "HSE06-D3(BJ) against r²SCAN+rVV10": {"on_each_member's_sign": {"agree": 5, "disagree": 0}, "on_each_pair's_order": {"agree": 10, "disagree": 0}, "mean_difference": 0.246, "mean_absolute_difference_as_percent_of_the_mean_size": 61.8, "mean_absolute_difference_in_changes_between_members_as_percent_of_their_mean_size": 11.7}, "rev-vdW-DF2 against r²SCAN+rVV10": {"on_each_member's_sign": {"agree": 5, "disagree": 0}, "on_each_pair's_order": {"agree": 9, "disagree": 0, "too_close_to_tell": 1}, "mean_difference": 0.05, "mean_absolute_difference_as_percent_of_the_mean_size": 16.6, "mean_absolute_difference_in_changes_between_members_as_percent_of_their_mean_size": 34.0}, "ωB97M-V against r²SCAN+rVV10": {"on_each_member's_sign": {"agree": 5, "disagree": 0}, "on_each_pair's_order": {"agree": 10, "disagree": 0}, "mean_difference": 0.358, "mean_absolute_difference_as_percent_of_the_mean_size": 89.9, "mean_absolute_difference_in_changes_between_members_as_percent_of_their_mean_size": 27.2}, "CCSD(T) on a cluster against r²SCAN+rVV10": {"on_each_member's_sign": {"agree": 5, "disagree": 0}, "on_each_pair's_order": {"agree": 9, "disagree": 0, "too_close_to_tell": 1}, "mean_difference": 0.522, "mean_absolute_difference_as_percent_of_the_mean_size": 131.2, "mean_absolute_difference_in_changes_between_members_as_percent_of_their_mean_size": 47.6}, "RPBE against r²SCAN+rVV10": {"on_each_member's_sign": {"agree": 5, "disagree": 0}, "on_each_pair's_order": {"agree": 9, "disagree": 0, "too_close_to_tell": 1}, "mean_difference": 0.768, "mean_absolute_difference_as_percent_of_the_mean_size": 193.0, "mean_absolute_difference_in_changes_between_members_as_percent_of_their_mean_size": 44.7}}}, {"quantity": "the adsorption energy, in eV", "methods_and_checks": ["Plane-wave PAW DFT on slabs in the DFT code, with no zero-point terms. A learned potential proposed the structures, r²SCAN+rVV10 converged them, and any other method is a single point on those. Where 17 saddles from the same search were set against experiments, mostly for small molecules on silicon and metals, r²SCAN+rVV10's energy from the gas was off by 0.38 eV on average (70% of their mean size), and too low in 16. Against seven measured activation energies of eliminations from silanes, halodisilanes and germanes in the gas, r²SCAN+rVV10 with zero-point terms was off by 0.18 eV on average (8%), and missed our mark on the changes between like reactions (0.28 eV off, or about 100% of their mean size). On those molecules ωB97M-V (7%) and CCSD(T) (5%) met our marks. The highest step of one atom's removal didn't predict the measured activation energies of eight whole etches of Si and SiO₂, and missed our mark. Three of those, all by halogens or their atoms, had a stage for which no path to a stable product was found, and the other five were off by 0.8 eV on average (about 80%). RPBE has no dispersion term, so can put a state that dispersion binds, as it does a large adsorbed molecule, far too high. The methods' agreement is therefore also counted without it. A value “on a cluster” is a hybrid's on the slab, corrected to the named method on a cluster that is cut from it, and so isn't independent of that hybrid's."], "members": [{"member": "Si(100)-(2×1), with one H on each dimer atom; site 1; (*Si)₂(*SiH)SiH; bond to H", "note": "Its own record lists a doubt.", "r²SCAN+rVV10": -0.77, "CCSD(T) on a cluster": -0.65, "HSE06-D3(BJ)": -0.66, "rev-vdW-DF2": -0.66, "RPBE": 0.06, "ωB97M-V": -0.72}, {"member": "Si(111), with one H on each top Si atom; site 1; (*Si)₃SiH; bond to H", "r²SCAN+rVV10": -0.68, "CCSD(T) on a cluster": -0.59, "HSE06-D3(BJ)": -0.63, "rev-vdW-DF2": -0.62, "RPBE": -0.2, "ωB97M-V": -0.63}, {"member": "Si₀.₅Ge₀.₅(100)-(2×1), with one H on each dimer atom; site 1; (*Ge)₂(*SiH)GeH; bond to H", "note": "Its own record lists a doubt.", "r²SCAN+rVV10": -0.8, "CCSD(T) on a cluster": -0.67, "HSE06-D3(BJ)": -0.68, "rev-vdW-DF2": -0.67, "RPBE": 0.04, "ωB97M-V": -0.74}, {"member": "Si₀.₅Ge₀.₅(100)-(2×1), with one H on each dimer atom; site 2; (*Ge)(*GeH)(*Si)SiH; bond to H", "note": "Its own record lists a doubt.", "r²SCAN+rVV10": -0.8, "CCSD(T) on a cluster": -0.66, "HSE06-D3(BJ)": -0.68, "rev-vdW-DF2": -0.67, "RPBE": 0.05, "ωB97M-V": -0.73}, {"member": "β-Si₃N₄(0001) with 6.0 Si–H and 6.0 NH per nm²; site 1; (*N)₂(*NH)SiH; bond to H", "note": "Its own record lists a doubt.", "r²SCAN+rVV10": -1.03, "CCSD(T) on a cluster": -0.88, "HSE06-D3(BJ)": -0.94, "rev-vdW-DF2": -0.9, "RPBE": -0.32, "ωB97M-V": -0.92}], "agreement": {"margin": 0.03, "all methods but CCSD(T) on a cluster and RPBE": {"on_each_member's_sign": {"agree": 5, "disagree": 0}, "on_each_pair's_order": {"agree": 6, "disagree": 0, "too_close_to_tell": 4}}, "all methods": {"on_each_member's_sign": {"agree": 2, "disagree": 3}, "on_each_pair's_order": {"agree": 4, "disagree": 3, "too_close_to_tell": 3}}, "HSE06-D3(BJ) against r²SCAN+rVV10": {"on_each_member's_sign": {"agree": 5, "disagree": 0}, "on_each_pair's_order": {"agree": 6, "disagree": 0, "too_close_to_tell": 4}, "mean_difference": 0.098, "mean_absolute_difference_as_percent_of_the_mean_size": 12.0, "mean_absolute_difference_in_changes_between_members_as_percent_of_their_mean_size": 23.3}, "rev-vdW-DF2 against r²SCAN+rVV10": {"on_each_member's_sign": {"agree": 5, "disagree": 0}, "on_each_pair's_order": {"agree": 7, "disagree": 0, "too_close_to_tell": 3}, "mean_difference": 0.112, "mean_absolute_difference_as_percent_of_the_mean_size": 13.7, "mean_absolute_difference_in_changes_between_members_as_percent_of_their_mean_size": 21.9}, "ωB97M-V against r²SCAN+rVV10": {"on_each_member's_sign": {"agree": 5, "disagree": 0}, "on_each_pair's_order": {"agree": 7, "disagree": 0, "too_close_to_tell": 3}, "mean_difference": 0.068, "mean_absolute_difference_as_percent_of_the_mean_size": 8.3, "mean_absolute_difference_in_changes_between_members_as_percent_of_their_mean_size": 19.2}, "CCSD(T) on a cluster against r²SCAN+rVV10": {"on_each_member's_sign": {"agree": 5, "disagree": 0}, "on_each_pair's_order": {"agree": 7, "disagree": 0, "too_close_to_tell": 3}, "mean_difference": 0.126, "mean_absolute_difference_as_percent_of_the_mean_size": 15.4, "mean_absolute_difference_in_changes_between_members_as_percent_of_their_mean_size": 19.2}, "RPBE against r²SCAN+rVV10": {"on_each_member's_sign": {"agree": 2, "disagree": 3}, "on_each_pair's_order": {"agree": 4, "disagree": 3, "too_close_to_tell": 3}, "mean_difference": 0.742, "mean_absolute_difference_as_percent_of_the_mean_size": 90.9, "mean_absolute_difference_in_changes_between_members_as_percent_of_their_mean_size": 119.2}}}, {"quantity": "the reaction energy, in eV", "methods_and_checks": ["Plane-wave PAW DFT on slabs in the DFT code, with no zero-point terms. A learned potential proposed the structures, r²SCAN+rVV10 converged them, and any other method is a single point on those. Where 17 saddles from the same search were set against experiments, mostly for small molecules on silicon and metals, r²SCAN+rVV10's energy from the gas was off by 0.38 eV on average (70% of their mean size), and too low in 16. Against seven measured activation energies of eliminations from silanes, halodisilanes and germanes in the gas, r²SCAN+rVV10 with zero-point terms was off by 0.18 eV on average (8%), and missed our mark on the changes between like reactions (0.28 eV off, or about 100% of their mean size). On those molecules ωB97M-V (7%) and CCSD(T) (5%) met our marks. The highest step of one atom's removal didn't predict the measured activation energies of eight whole etches of Si and SiO₂, and missed our mark. Three of those, all by halogens or their atoms, had a stage for which no path to a stable product was found, and the other five were off by 0.8 eV on average (about 80%). RPBE has no dispersion term, so can put a state that dispersion binds, as it does a large adsorbed molecule, far too high. The methods' agreement is therefore also counted without it. A value “on a cluster” is a hybrid's on the slab, corrected to the named method on a cluster that is cut from it, and so isn't independent of that hybrid's."], "members": [{"member": "Si(100)-(2×1), with one H on each dimer atom; site 1; (*Si)₂(*SiH)SiH; bond to H", "note": "Its own record lists a doubt.", "r²SCAN+rVV10": -1.02, "CCSD(T) on a cluster": -0.91, "HSE06-D3(BJ)": -0.85, "rev-vdW-DF2": -0.98, "RPBE": -0.85, "ωB97M-V": -0.94}, {"member": "Si(111), with one H on each top Si atom; site 1; (*Si)₃SiH; bond to H", "r²SCAN+rVV10": -1.02, "CCSD(T) on a cluster": -0.91, "HSE06-D3(BJ)": -0.84, "rev-vdW-DF2": -0.98, "RPBE": -0.85, "ωB97M-V": -0.94}, {"member": "Si₀.₅Ge₀.₅(100)-(2×1), with one H on each dimer atom; site 1; (*Ge)₂(*SiH)GeH; bond to H", "note": "Its own record lists a doubt.", "r²SCAN+rVV10": -0.39, "CCSD(T) on a cluster": -0.21, "HSE06-D3(BJ)": -0.21, "rev-vdW-DF2": -0.4, "RPBE": -0.32, "ωB97M-V": -0.27}, {"member": "Si₀.₅Ge₀.₅(100)-(2×1), with one H on each dimer atom; site 2; (*Ge)(*GeH)(*Si)SiH; bond to H", "note": "Its own record lists a doubt.", "r²SCAN+rVV10": -1.04, "CCSD(T) on a cluster": -0.93, "HSE06-D3(BJ)": -0.86, "rev-vdW-DF2": -1.0, "RPBE": -0.87, "ωB97M-V": -0.96}, {"member": "β-Si₃N₄(0001) with 6.0 Si–H and 6.0 NH per nm²; site 1; (*N)₂(*NH)SiH; bond to H", "note": "Its own record lists a doubt.", "r²SCAN+rVV10": -1.64, "CCSD(T) on a cluster": -1.56, "HSE06-D3(BJ)": -1.43, "rev-vdW-DF2": -1.51, "RPBE": -1.31, "ωB97M-V": -1.55}], "agreement": {"margin": 0.03, "all methods but CCSD(T) on a cluster and RPBE": {"on_each_member's_sign": {"agree": 5, "disagree": 0}, "on_each_pair's_order": {"agree": 7, "disagree": 0, "too_close_to_tell": 3}}, "all methods": {"on_each_member's_sign": {"agree": 5, "disagree": 0}, "on_each_pair's_order": {"agree": 7, "disagree": 0, "too_close_to_tell": 3}}, "HSE06-D3(BJ) against r²SCAN+rVV10": {"on_each_member's_sign": {"agree": 5, "disagree": 0}, "on_each_pair's_order": {"agree": 7, "disagree": 0, "too_close_to_tell": 3}, "mean_difference": 0.184, "mean_absolute_difference_as_percent_of_the_mean_size": 18.0, "mean_absolute_difference_in_changes_between_members_as_percent_of_their_mean_size": 3.2}, "rev-vdW-DF2 against r²SCAN+rVV10": {"on_each_member's_sign": {"agree": 5, "disagree": 0}, "on_each_pair's_order": {"agree": 7, "disagree": 0, "too_close_to_tell": 3}, "mean_difference": 0.048, "mean_absolute_difference_as_percent_of_the_mean_size": 5.1, "mean_absolute_difference_in_changes_between_members_as_percent_of_their_mean_size": 11.1}, "ωB97M-V against r²SCAN+rVV10": {"on_each_member's_sign": {"agree": 5, "disagree": 0}, "on_each_pair's_order": {"agree": 7, "disagree": 0, "too_close_to_tell": 3}, "mean_difference": 0.09, "mean_absolute_difference_as_percent_of_the_mean_size": 8.8, "mean_absolute_difference_in_changes_between_members_as_percent_of_their_mean_size": 3.6}, "CCSD(T) on a cluster against r²SCAN+rVV10": {"on_each_member's_sign": {"agree": 5, "disagree": 0}, "on_each_pair's_order": {"agree": 7, "disagree": 0, "too_close_to_tell": 3}, "mean_difference": 0.118, "mean_absolute_difference_as_percent_of_the_mean_size": 11.5, "mean_absolute_difference_in_changes_between_members_as_percent_of_their_mean_size": 7.9}, "RPBE against r²SCAN+rVV10": {"on_each_member's_sign": {"agree": 5, "disagree": 0}, "on_each_pair's_order": {"agree": 7, "disagree": 0, "too_close_to_tell": 3}, "mean_difference": 0.182, "mean_absolute_difference_as_percent_of_the_mean_size": 17.8, "mean_absolute_difference_in_changes_between_members_as_percent_of_their_mean_size": 20.6}}}]}